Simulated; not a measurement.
{"formula": "La4ZnSe2S", "space_group": "P2/m", "property": "electric field gradients and quadrupole couplings", "method": {"name": "r²SCAN+rVV10", "program": "dft", "known_error": "In our tests on 74 crystals, 83 quadrupole couplings of various elements lay typically 10% from the measured ones, and within 25% four times in five, though small ones can be far off."}, "notes": ["The gradients are for atoms at rest. Vzz is the tensor's principal value of largest size. A coupling is the size of eQVzz/h, for the isotope's tabulated quadrupole moment Q (Stone, IAEA, INDC(NDS)-0833, 2021). A site's number counts its element's sites in the structure's order."], "caution": "Some of these results are doubtful; see the notes after them.", "values": {"sites": {"La1": {"Vzz_1e21_V_per_m2": -4.16, "asymmetry": 0.45, "Vzz_axis": "along its bonds to Se and Zn", "isotope": "139La", "quadrupole_coupling_size_MHz": 20.7, "highest_NQR_line_MHz": 4.34}, "La2": {"Vzz_1e21_V_per_m2": -3.56, "asymmetry": 0.29, "Vzz_axis": "at 84° to its shortest bond (to S)", "isotope": "139La", "quadrupole_coupling_size_MHz": 17.7, "highest_NQR_line_MHz": 3.76}, "Zn": {"Vzz_1e21_V_per_m2": 3.59, "asymmetry": 0.82, "isotope": "67Zn", "quadrupole_coupling_size_MHz": 10.6, "highest_NQR_line_MHz": 2.89}, "Se1": {"Vzz_1e21_V_per_m2": -1.99, "asymmetry": 1.0}, "Se2": {"Vzz_1e21_V_per_m2": -2.61, "asymmetry": 0.85}, "S": {"Vzz_1e21_V_per_m2": -0.91, "asymmetry": 0.78, "isotope": "33S", "quadrupole_coupling_size_MHz": 1.53, "highest_NQR_line_MHz": 0.84}}}, "structure": {"cell": {"a": 7.455, "b": 4.215, "c": 7.514, "beta": 108.83}, "sites": [["La", "2m", 0.2573, 0, 0.7585], ["La", "2n", 0.2519, 0.5, 0.2462], ["Zn", "1a", 0, 0, 0], ["Se", "1f", 0, 0.5, 0.5], ["Se", "1g", 0.5, 0, 0.5], ["S", "1e", 0.5, 0.5, 0]], "relaxed_in": "r²SCAN+rVV10", "starting_structure": "a calculated one from the Alexandria database"}, "ground_state": {"method": "r²SCAN+rVV10", "program": "dft", "energy_above_hull_meV_per_atom": 53, "magnetic_order": "none"}, "notes_on_the_results": {"notes": ["At Zn, Se1, Se2 and S, a coarser mesh of k-points may change the gradient by up to a quarter, or by 0.04 × 10²¹ V/m² where it is small.", "Where the asymmetry is near 1, Vzz's sign and axis say little."]}, "run_times": {"this_property": ["r²SCAN+rVV10 single point with electric field gradients, 2 runs (8 atoms): 24 s (864 k-points) and 39 s (1,760 k-points) on 16 vCPUs (AMD EPYC)."]}}